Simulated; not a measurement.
{"formula": "Cu2HgSiS4", "space_group": "Pmn2_1", "property": "surface energy and band edges", "of": {"face": "(1 2 0)", "termination": "Si, with CuS at 0.15 Å beneath it as cut"}, "method": {"name": "r²SCAN on a slab, with HSE06 for the band edges that are marked so", "program": "dft", "known_error": "In our tests on ten faces, ionisation energies were on average 0.4 eV off in HSE06 and 0.8 in r²SCAN, and up to 1.1 and 1.7 too low (MgO), and seven faces' affinities 0.3 and 0.4 eV off on average, and up to 0.9 and 1.2; the surface energy is untested."}, "notes": ["The band edges are the crystal's own, and leave out the face's states in the gap.", "The cut breaks 3.9 Cu–S (2.30 to 2.32 Å), 3.9 Hg–S (2.58 to 2.59 Å) and 1.9 Si–S (2.15 Å) bonds per nm², for the two new faces together.", "The slab is bare and stoichiometric. A learned potential (PET-OMat) chose its cut and starting positions, from which r²SCAN relaxed it, with its middle held. A reconstruction may have been missed.", "The values leave out spin–orbit coupling.", "The remaining notes are on the crystal's structure and ground state.", "r²SCAN puts Cu's and Ag's filled d levels too high, so such a compound's gap is typically 0.6 to 1.1 eV too narrow, and can close."], "structure": {"cell": {"a": 7.611, "b": 6.447, "c": 6.267}, "sites": [["Cu", "4b", 0.2489, 0.1734, 0], ["Hg", "2a", 0, 0.3479, 0.4949], ["Si", "2a", 0, 0.6812, 0.0056], ["S", "2a", 0, 0.3575, 0.0894], ["S", "2a", 0, 0.7117, 0.6648], ["S", "4b", 0.2228, 0.8407, 0.1362]], "relaxed_in": "r²SCAN", "starting_structure": "a calculated one from the Materials Project", "slab": {"atoms": 96, "thickness_A": 17.8, "surface_cell": {"a": 6.27, "b": 16.53, "gamma": 90.0}}}, "values": {"surface_energy_J_per_m2": 0.42, "ionisation_energy_eV": 5.34, "electron_affinity_eV": 4.61, "ionisation_energy_hse06_eV": 6.01, "electron_affinity_hse06_eV": 4.37, "gap_at_face_eV": 0.5, "filled_surface_states_above_valence_top_eV": 0.24, "tensile_surface_stress_averaged_over_directions_N_per_m": 0.0, "outer_atoms_move_out_from_slab_middle_A": {"Si": -0.79}}, "ground_state": {"method": "r²SCAN", "program": "dft", "energy_above_hull_meV_per_atom": 0, "magnetic_order": "none"}, "run_times": {"this_property": ["The learned potential PET-OMat, first guess at the structure, which DFT may not use (16 atoms): 11 s on 4 vCPUs (Intel Xeon).", "The learned potential PET-OMat, screening and relaxations of candidate slabs, 3 runs (at most 128 atoms): from 58 s (1 face) to 11 min (14 faces) on 16 vCPUs, summing to 14 min.", "r²SCAN relaxation in a fixed cell, 6 runs (cell with vacuum): from 70 s (48 atoms, 12 k-points, 3 steps) to 13 min (64 atoms, 8 k-points, 6 steps) on 16 vCPUs, summing to 48 min.", "r²SCAN single point, 8 runs (cell with vacuum): from 34 s (64 atoms, 3 k-points) to 8.0 min (96 atoms, 10 k-points) on 16 vCPUs, summing to 17 min.", "r²SCAN single point, 4 runs: from 25 s (16 atoms, 105 k-points) to 50 s (16 atoms, 120 k-points) on 4 vCPUs, summing to 2.6 min.", "r²SCAN single point with band energies, 3 runs (cell with vacuum): from 5.0 min (48 atoms, 20 k-points, bands at 16 k-points) to 23 min (96 atoms, 10 k-points, bands at 14 k-points) on 16 vCPUs (AMD EPYC), summing to 40 min.", "r²SCAN single point with band energies, 2 runs (16 atoms, bands at 1 k-point): 16 s (54 k-points) and 19 s (64 k-points) on 4 vCPUs (AMD EPYC).", "HSE06 single point with band energies (16 atoms, 54 k-points, bands at 2 k-points): 1.7 min on 16 vCPUs (AMD EPYC).", "HSE06 single point, 2 runs (cell with vacuum): 6.1 min (32 atoms, 9 k-points) and 69 min (48 atoms, 6 k-points) on 16 vCPUs (AMD EPYC).", "HSE06 single point (64 atoms, 3 k-points, cell with vacuum): 11 min on 32 vCPUs (AMD EPYC).", "Together these used 58 vCPU-hours.", "These runs were for 3 cuts of its faces together."]}}